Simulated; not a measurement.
{"formula": "Mg5In2Sn2", "space_group": "C2/m", "property": "orbital make-up of the electronic states", "method": {"name": "r²SCAN, with Löwdin's projections of the states", "program": "our DFT code", "known_error": "In our tests on 61 crystals, our DFT code and VASP agreed within 0.05 eV on a centre and 1 point on a share nine times in ten, but another choice of orbitals often changes a share by 10 to 60% of itself, and typically moves a centre by 0.1 eV, or by 0.3 for an early metal's d and 0.7 for a metal's p."}, "notes": ["Our DFT code projects the states on free atoms' orbitals, made orthogonal by Löwdin's method, and our own script averages over energy, so counts and shares are approximate.", "A shell's centre is the mean energy of the middle 80% of its filled states, over all its element's atoms, and its marks are the means around their 10% and 90% points. Its count includes its share of the bonds, so a formally empty shell has one too.", "Energies are from the Fermi level, and states are counted down to −17 eV. A shell may have gaps between its marks, so its centre is a mean and needn't be a level. Weight in a distant band can pull a mark far out, and the centre too.", "Densities of states are of both spins, and are converged to about 5%, except beside narrow peaks and in dips. Those at the Fermi level are averaged over about 0.1 eV, so beside a steep edge they take in its tail.", "The rest of the states lies in shells that aren't named, such as most elements' outer s, or in no orbital, as between the atoms. Most metals' empty p shells aren't projected on, so their neighbours' counts and shares take in part of that weight.", "These states are calculated without spin–orbit coupling, which would split In 5p and Sn 5p."], "structure": {"cell": {"a": 15.712, "b": 4.479, "c": 6.257, "beta": 100.1}, "sites": [["Mg", "2a", 0, 0, 0], ["Mg", "4i", 0.1988, 0, 0.1132], ["Mg", "4i", 0.4092, 0, 0.6633], ["In", "4i", 0.1932, 0, 0.5982], ["Sn", "4i", 0.3985, 0, 0.1674]], "relaxed_in": "r²SCAN", "starting_structure": "a calculated one from the Alexandria database"}, "values": {"filled_shells": {"In 5s": {"electrons_per_atom": 1.5, "centre_eV": -5.37, "lower_mark_eV": -8.7, "upper_mark_eV": -1.4}, "In 5p": {"electrons_per_atom": 2.7, "centre_eV": -3.04, "lower_mark_eV": -7.4, "upper_mark_eV": -0.6}, "Sn 5s": {"electrons_per_atom": 1.7, "centre_eV": -7.46, "lower_mark_eV": -9.2, "upper_mark_eV": -2.9}, "Sn 5p": {"electrons_per_atom": 3.7, "centre_eV": -2.75, "lower_mark_eV": -5.5, "upper_mark_eV": -0.7}}, "states_at_the_fermi_level_per_eV_per_atom": 0.36, "mean_states_per_eV_per_atom_in_ranges_from_the_fermi_level": {"−1.5 to 0 eV": 0.37, "−0.3 to 0 eV": 0.36, "0 to 0.3 eV": 0.37, "0 to 1.5 eV": 0.39}, "shares_at_the_fermi_level_percent": {"In 5p": 29, "Sn 5p": 26, "In 5s": 7, "Sn 5s": 3, "the rest": 34}, "states_at_the_fermi_level_per_eV_per_atom_of_its_element": {"In 5s": 0.12, "In 5p": 0.48, "Sn 5s": 0.049, "Sn 5p": 0.43}}, "ground_state": {"method": "r²SCAN", "program": "our DFT code", "energy_above_hull_meV_per_atom": 114, "magnetic_order": "none"}, "notes_on_the_results": {"notes": ["Within 1.5 eV of the Fermi level the density of states, per eV and atom and averaged over about 0.1 eV, is highest (0.48) at +1.10 eV. Within 1.5 eV of the Fermi level it is lowest (0.31) at +0.55 eV."]}, "run_times": {"this_property": ["Our DFT code, r²SCAN single point with density of states (9 atoms, 384 k-points, 2,475-point k-mesh for the density of states): 45 s on 16 vCPUs (AMD EPYC)."]}}